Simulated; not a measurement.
{"fragment": "AlHI2", "formula": "AlHI2", "face": "CoAl(110)", "about": "Part of a network of reactions for the thermal atomic layer deposition of CoAl on itself. The slab was cut from the crystal at rev-vdW-DF2's lattice (a = 2.839 Å), and is 6.2 Å thick, with its lowest 50% of atoms held and Al and Co outermost. It's the face that NiAl and RhAl have lowest in rev-vdW-DF2, and its surface energy is 5% above that of CoAl's own lowest, (210), at the middle of the film's range of chemical potentials. In rev-vdW-DF2's tests of this slab with Cl, CO and an adatom, a finer k-mesh than the energies' moved an energy of adsorption by up to 0.02 eV (0.8%), a wider cell (where the site was the same) by 0.006 eV (0.3%), and more held layers by 0.04 eV (1.9%), where the percentages are of those energies' mean size. The clean slab has no moment in rev-vdW-DF2, but r²SCAN+rVV10 has a magnetic state that is 41 meV an atom lower, which isn't used.", "method": "Plane-wave PAW DFT. rev-vdW-DF2 made the structures and vibrations, from starts that learned potentials proposed, and r²SCAN+rVV10, optB88-vdW and RPBE are single points on those structures. optB88-vdW is close kin to rev-vdW-DF2, so their agreement shows little, and RPBE has no dispersion, so it binds large fragments too weakly. A star marks what is adsorbed. Each fragment is alone in its cell on a clean face, where a film that grows is crowded and rough. Energies are electronic, with no zero-point energy unless they say so. The slab is Al32Co32, with its lowest 32 atoms held, in a cell of 0.91 nm² by 22.5 Å, with a dipole correction. Its k-mesh is 2×2 shifted for structures and 3×3 shifted for energies, which are extrapolated from a Gaussian smearing of 0.2 eV. Each energy had a search for lower electronic states. rev-vdW-DF2's also tested for a magnet, and the other methods have spin only where it found one. Free molecules and solids were relaxed in rev-vdW-DF2 too, in cells and meshes of their own, and each method has one cutoff for them and the slab. Atoms count as bonded within 1.22 times the sum of their covalent radii plus 0.1 Å, and hollows of different stacking aren't told apart. Wavenumbers are with the slab held still, so by the reduced mass the stretch of a bond to one of its atoms is too low, by up to about half where that atom is much the lighter.", "search": "The learned potential PET-MAD relaxed 48 starts, which were made by docking it at random sites. It then tried 32 changes to the lowest. Another learned potential relaxed 96 more starts. DFT relaxed 2 of the proposed structures.", "known_errors": ["Against 9 binding energies of H, O and small molecules on Ru, Rh and Ir, derived from measurements, the mean absolute error was 0.33 eV (29% of the mean size) in rev-vdW-DF2, 0.49 (43%) in r²SCAN+rVV10, 0.33 (29%) in optB88-vdW and 0.29 (25%) in RPBE. In rev-vdW-DF2, all of them were too strong. RPBE's error is mostly that of NH₃ and two alkanes, which it binds too weakly or not at all. In rev-vdW-DF2, 7 differences between them of over 0.2 eV (0.61 on average) were 25% off, and 100% had the right sign. So rev-vdW-DF2 missed our pass mark (0.2 eV and 25%, with differences under 50% off and 85% right in sign). Trends between faces are barely tested. No measured case had a halogen, a precursor or a large ligand, or was on Mo or a compound.", "In all 26 whole reactions that were checked against tabulated enthalpies (of metal halides, carbonyls and RuO₄), all four methods put the way from the gaseous precursor to the film too far uphill, by a mean 1.6 to 1.9 eV a molecule (47% to 57% of the mean size). Their spread doesn't show this error, and how it's shared among the steps is unknown.", "A random 75 early fragments were searched again, about three times as hard and from another seed. In rev-vdW-DF2 that found a state over 0.1 eV lower (3% of a mean formation energy) in 6 of them, by at most 0.8 eV. The larger ones among them had had about 50 to 65 starts on PET-MAD, where later ones have 112."], "first_starts_that_became_something_else_on_PET-MAD": {"AlI* + H* + I*": 20, "AlH* + 2 I*": 11, "AlHI* + I*": 9, "Al* + H* + 2 I*": 4, "others": 1}, "adsorption_energy_eV": {"reaction": "AlHI2(g) → AlHI2*", "rev-vdW-DF2": -3.48, "r²SCAN+rVV10": -3.85, "optB88-vdW": -3.26, "RPBE": -2.16, "range": "1.69 eV, 53% of their mean size (0.59 eV without RPBE)", "signs": "agree"}, "formation_energy_eV": {"reaction": "Al(solid) + 2 HI(g) → AlHI2* + 0.5 H2(g)", "rev-vdW-DF2": -4.9, "r²SCAN+rVV10": -5.3, "optB88-vdW": -4.9, "RPBE": -3.6, "range": "1.70 eV, 36% of their mean size (0.40 eV without RPBE)", "signs": "agree"}, "desorption": {"about": "Whole, by detailed balance with an ideal gas, assuming that every collision sticks with no barrier, on 15 sites a nm². It may react sooner. The adsorbate's atoms vibrate harmonically on a rigid slab, with imaginary modes and those under 50 cm⁻¹ raised to that, which understates the entropy of what is loosely bound.", "°C": [200, 300, 400], "rev-vdW-DF2_zero_point_change_on_adsorbing_eV": 0.02, "free_energy_of_adsorption_at_10_Pa_eV": {"rev-vdW-DF2": [-2.11, -1.84, -1.57], "r²SCAN+rVV10": [-2.48, -2.21, -1.94], "optB88-vdW": [-1.9, -1.63, -1.36], "RPBE": [-0.79, -0.52, -0.25]}, "log10_rate_constant_per_s": {"rev-vdW-DF2": [-18.8, -12.5, -8.2], "r²SCAN+rVV10": [-22.7, -15.8, -10.9], "optB88-vdW": [-16.5, -10.7, -6.6], "RPBE": [-4.8, -0.9, 1.7], "range": [17.9, 14.9, 12.6], "range_without_RPBE": [6.2, 5.1, 4.3]}}, "in_rev-vdW-DF2": {"bonded": "Al to 2 Al and 2 Co; I to 2 Al and 2 Co (×2)", "bonds_to_the_slab_Å": {"Al1–Co(s)": [2.37, 2.37], "Al1–Al(s)": [2.83, 2.83], "I3–Co(s)": [2.57, 2.73], "I3–Al(s)": [3.08, 3.08], "I4–Co(s)": [2.57, 2.73], "I4–Al(s)": [3.08, 3.08]}, "own_bonds_Å": {"Al1–H2": 1.59, "Al1–I3": 3.1, "Al1–I4": 3.1}, "bader_charge_e": 0.13, "bader_charges_e": {"Al1": 1.56, "H2": -0.69, "I3": -0.37, "I4": -0.37}, "work_function_eV": {"clean": 5.0, "with_it": 4.63}, "d_band_centre_of_the_bonded_atoms_when_clean_eV": -0.72, "largest_move_of_a_slab_atom_Å": 0.19, "wavenumbers_cm-1": "32 34 68 78 109 116 119 201 301 393 568 1881", "structure_Å": "Al1 0.00 0.00 1.87; H2 0.00 0.00 3.45; I3 -1.79 -2.52 2.16; I4 1.78 2.52 2.16; Al(s) 1.69 -1.19 -0.06; Al(s) -1.69 1.19 -0.06; Co(s) -0.83 -1.17 -0.01; Co(s) 0.83 1.17 -0.01; Al(s) -3.36 -1.10 -0.07; Al(s) 0.08 -3.53 -0.07; Co(s) -2.42 -3.43 -0.15; Al(s) -0.08 3.53 -0.07; Al(s) 3.36 1.10 -0.07; Co(s) 2.42 3.43 -0.15"}, "doubts": ["Some of these results are doubtful; see the notes after them."], "notes_on_the_results": {"doubts": ["In DFT 1 of its 2 starts didn't stay whole, and the lowest of those became AlHI* + I*, so this minimum may be a high and short-lived one, whose energy is no guide to how strongly the face binds it."]}, "run_times": ["a search for a fragment's poses with the learned potential PET-MAD (68 atoms): 159 s on 16 vCPUs (AMD EPYC).", "relaxations with a learned potential, and not DFT (68 atoms): 17 s on one shared H100.", "rev-vdW-DF2 relaxation of a slab, 3 runs (64 to 68 atoms): 17 to 138 s each on 16 vCPUs (AMD EPYC).", "rev-vdW-DF2 single point on a slab, with a search for lower electronic states, 3 runs (64 to 68 atoms): 11 to 253 s each on 16 vCPUs (AMD EPYC).", "r²SCAN+rVV10 single point on a slab, with a search for lower electronic states, 2 runs (64 to 68 atoms): 62 to 115 s each on 16 vCPUs (AMD EPYC).", "optB88-vdW single point on a slab, with a search for lower electronic states, 2 runs (64 to 68 atoms): 23 to 38 s each on 16 vCPUs (AMD EPYC).", "RPBE single point on a slab, with a search for lower electronic states, 2 runs (64 to 68 atoms): 15 to 33 s each on 16 vCPUs (AMD EPYC).", "rev-vdW-DF2 force constants of an adsorbate by finite differences in the DFT code (68 atoms): 290 s on 16 vCPUs (AMD EPYC)."]}